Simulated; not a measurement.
{"pair": "Cl–Tc", "atomic_numbers": [17, 43], "series": ["Short-range repulsion between Cl and another atom", "Short-range repulsion between Tc and another atom"], "about": "The energy of two neutral atoms as they're pushed together, over that of the separate atoms in the same method. It sets how an ion scatters and slows in plasma etching, sputtering and implantation. Each value is that of the lowest electronic state found with the nuclei at rest. A real collision can be too fast to stay in that state, and can eject electrons, and in a solid the neighbours change the last few eV.", "method": "All-electron calculations in PySCF, spin-unrestricted, with scalar relativity (spin-free X2C), Gaussian nuclei, density fitting and no spin–orbit coupling. The basis is Dyall's uncontracted all-electron triple-zeta one, to which we added even-tempered diffuse functions, and d and f functions in its gaps. It has no counterpoise correction. Of the functionals, r²SCAN is the main one, and only ωB97M-V has a term for dispersion.", "search": "At each distance r²SCAN searched the spins and the numbers of filled σ, π, δ and φ orbitals, in the like double-zeta basis, with real orbitals and the symmetry C2v. It moved one electron at a time, tried the neighbouring distances' configurations and orbitals, and tried opposite spins on the two atoms. The other methods ranked up to twelve of its configurations within 2 eV of its lowest, in that basis. Its own lowest few and each of theirs were then run in the triple-zeta basis, where each method gives its lowest. They all start from r²SCAN's orbitals, so they can miss a state that it puts higher or lacks, as where Hartree–Fock would part the two spins further, or slide into another of the same symmetry. No solution's stability was tested, so one may be a saddle point, and too high. For each free atom, up to eight within 2 eV were run in every method. A d-block atom was also run from every high-spin filling of its s and d orbitals, and of their hybrids. Under about 100 eV, Hartree–Fock then made a like search of its own for the pair, and gives the lower of its two results. MP2 and CCSD(T) weren't run on that search's states. Since r²SCAN doesn't keep Tc's d⁵s², every method, with MP2 and CCSD(T), was also run under about 15 eV from the free atoms' Hartree–Fock orbitals, with Tc in that state and any spins opposed, and gives its lowest result.", "correlated_methods": "CCSD(T) is unrestricted MP2 in the triple-zeta basis, plus the difference between CCSD(T) and MP2 in the double-zeta one, without its highest empty orbitals. For the pair it's the lowest over the configurations that are lowest in r²SCAN, ωB97M-V or MP2. A run with an amplitude over 0.6 has broken down, and isn't counted, for the pair or for an atom. CCSD(T) also needs the same Hartree–Fock determinant in both bases. So under 100 eV it isn't given where a jump in the difference between their MP2 correlation energies suggests otherwise, as at about 0.2% of points. MP2 and CCSD(T) correlate the outer 22 of the 60 electrons, and are given only at distances where a gap still lies between those and the rest. In MP2 tests of four heavy pairs that freeze shallow shells, that raised the repulsion by up to 4% at 20 to 110 eV, and by up to 16% at a few eV.", "formulas": "ZBL, Kr–C and Molière aren't calculations of this pair. They're the general screened Coulomb formulas that simulators of sputtering and implantation use, with the last two on Firsov's screening length, as in SDTrimSP's manual (Mutzke et al., report IPP 2019-02).", "numerical_checks": "A sample of 89 pairs was searched again, about twice as widely. Atoms with open d shells are the hardest to search, and there is one such atom in 39 of those pairs, and two in 14. Of the sample's 1845 distances, the second search was over 0.05 eV lower at 5 (at worst by 0.08 eV, for Mg–La at 2.2 Å, or 4% of its energy of 2.11 eV), and the first at 4 (at worst by 0.12 eV, for Br–Zr at 2 Å, or 7.1% of its energy of -1.67 eV). At 24 test geometries of 12 pairs, a much finer grid, exact integrals on the same density, and dropping fewer nearly dependent functions each moved r²SCAN's repulsion by at most 0.004 eV, and at most 0.7%.", "lab_check": "This sort of pair hasn't been checked against measurements, which we have only for pairs of noble gases. Pairs of noble gases missed our check against 26 curves of 14 pairs, which were fitted to the scattering of fast beams between 1954 and 1974, and mostly come from one review (Leonas, Sov. Phys. Usp. 15, 266 (1973)). At the middles of those curves, from 0.4 to 78 eV, r²SCAN's closest approach is off by a mean 5.4% (the mark was 5%, the signed mean is +3.7% and the worst 13%), CCSD(T)'s by 5.4% and the ZBL formula's by 9.7%. In its changes between pairs, of a mean 0.61 Å, r²SCAN is off by 21% (the mark was a third), with the right sign in 219 of the 222 over 0.1 Å.", "doubts": ["Some of these results are doubtful; see the notes after them."], "free_atoms_in_r²SCAN": {"Cl": {"spin": 1, "highest_filled_level_eV": -8.44}, "Tc": {"spin": 5, "highest_filled_level_eV": -3.62}}, "energies_eV": [{"distance_Å": 0.25, "r²SCAN": 7901.7, "LDA": 7883.1, "PBE0": 7898.1, "ωB97M-V": 7902.5, "Hartree–Fock": 7912.2, "ZBL": 7917.5, "Kr–C": 7853.4, "Molière": 7817.3}, {"distance_Å": 0.3, "r²SCAN": 5214.0, "LDA": 5197.6, "PBE0": 5211.2, "ωB97M-V": 5215.1, "Hartree–Fock": 5224.6, "MP2": 5220.6, "CCSD(T)": 5221.2, "ZBL": 5157.1, "Kr–C": 5157.1, "Molière": 5301.8}, {"distance_Å": 0.35, "r²SCAN": 3634.3, "LDA": 3619.2, "PBE0": 3631.9, "ωB97M-V": 3635.0, "Hartree–Fock": 3646.4, "MP2": 3640.9, "CCSD(T)": 3641.9, "ZBL": 3504.5, "Kr–C": 3525.5, "Molière": 3763.9}, {"distance_Å": 0.4, "r²SCAN": 2546.0, "LDA": 2534.5, "PBE0": 2544.0, "ωB97M-V": 2546.2, "Hartree–Fock": 2553.2, "MP2": 2549.6, "CCSD(T)": 2550.2, "ZBL": 2461.6, "Kr–C": 2485.0, "Molière": 2760.0}, {"distance_Å": 0.45, "r²SCAN": 1814.4, "LDA": 1805.0, "PBE0": 1813.0, "ωB97M-V": 1814.7, "Hartree–Fock": 1820.4, "MP2": 1816.5, "CCSD(T)": 1817.2, "ZBL": 1775.9, "Kr–C": 1795.1, "Molière": 2072.0}, {"distance_Å": 0.5, "r²SCAN": 1332.1, "LDA": 1324.0, "PBE0": 1331.1, "ωB97M-V": 1332.4, "Hartree–Fock": 1337.9, "MP2": 1333.7, "CCSD(T)": 1334.5, "ZBL": 1309.5, "Kr–C": 1323.2, "Molière": 1582.8}, {"distance_Å": 0.6, "r²SCAN": 768.1, "LDA": 761.2, "PBE0": 767.4, "ωB97M-V": 768.4, "Hartree–Fock": 774.5, "MP2": 769.0, "CCSD(T)": 770.3, "ZBL": 749.6, "Kr–C": 755.1, "Molière": 958.3}, {"distance_Å": 0.7, "r²SCAN": 468.7, "LDA": 463.0, "PBE0": 468.1, "ωB97M-V": 468.9, "Hartree–Fock": 475.0, "MP2": 469.6, "CCSD(T)": 470.8, "ZBL": 452.1, "Kr–C": 453.6, "Molière": 600.0}, {"distance_Å": 0.8, "r²SCAN": 291.4, "LDA": 286.7, "PBE0": 291.0, "ωB97M-V": 291.7, "Hartree–Fock": 297.3, "MP2": 292.4, "CCSD(T)": 293.5, "ZBL": 283.4, "Kr–C": 283.3, "Molière": 384.3}, {"distance_Å": 0.9, "r²SCAN": 177.9, "LDA": 173.7, "PBE0": 177.7, "ωB97M-V": 178.4, "Hartree–Fock": 184.6, "MP2": 178.1, "CCSD(T)": 179.6, "ZBL": 183.1, "Kr–C": 182.3, "Molière": 250.3}, {"distance_Å": 1.0, "r²SCAN": 109.4, "LDA": 105.7, "PBE0": 109.2, "ωB97M-V": 109.7, "Hartree–Fock": 115.6, "MP2": 109.1, "CCSD(T)": 110.7, "ZBL": 121.1, "Kr–C": 119.9, "Molière": 165.1}, {"distance_Å": 1.1, "r²SCAN": 69.03, "LDA": 65.73, "PBE0": 68.78, "ωB97M-V": 69.18, "Hartree–Fock": 74.71, "MP2": 68.62, "CCSD(T)": 70.14, "ZBL": 81.84, "Kr–C": 80.32, "Molière": 110.0}, {"distance_Å": 1.2, "r²SCAN": 43.57, "LDA": 40.3, "PBE0": 43.39, "ωB97M-V": 43.77, "Hartree–Fock": 48.62, "MP2": 42.63, "CCSD(T)": 44.12, "ZBL": 56.3, "Kr–C": 54.53, "Molière": 73.91}, {"distance_Å": 1.3, "r²SCAN": 27.22, "LDA": 24.19, "PBE0": 27.05, "ωB97M-V": 27.34, "Hartree–Fock": 32.12, "MP2": 26.26, "CCSD(T)": 27.61, "ZBL": 39.37, "Kr–C": 37.42, "Molière": 50.01}, {"distance_Å": 1.4, "r²SCAN": 16.43, "LDA": 13.95, "PBE0": 16.42, "ωB97M-V": 16.75, "Hartree–Fock": 21.11, "MP2": 15.89, "CCSD(T)": 17.06, "ZBL": 27.94, "Kr–C": 25.9, "Molière": 34.04}, {"distance_Å": 1.5, "r²SCAN": 9.12, "LDA": 7.164, "PBE0": 9.151, "ωB97M-V": 9.638, "Hartree–Fock": 13.31, "MP2": 9.141, "CCSD(T)": 10.02, "ZBL": 20.1, "Kr–C": 18.05, "Molière": 23.29}, {"distance_Å": 1.6, "r²SCAN": 4.183, "LDA": 2.379, "PBE0": 4.189, "ωB97M-V": 4.461, "Hartree–Fock": 7.988, "MP2": 4.129, "CCSD(T)": 4.823, "ZBL": 14.65, "Kr–C": 12.66, "Molière": 16.01}, {"distance_Å": 1.8, "r²SCAN": -1.185, "LDA": -2.641, "PBE0": -1.16, "ωB97M-V": -1.028, "Hartree–Fock": 1.761, "MP2": -1.063, "CCSD(T)": -0.652, "ZBL": 8.047, "Kr–C": 6.305, "Molière": 7.645}, {"distance_Å": 2.0, "r²SCAN": -3.226, "LDA": -4.384, "PBE0": -3.184, "ωB97M-V": -3.169, "Hartree–Fock": -1.535, "MP2": -2.655, "CCSD(T)": -2.638, "ZBL": 4.596, "Kr–C": 3.186, "Molière": 3.697}], "closest_approach": {"about": "The turning point of a head-on collision with that energy in the centre-of-mass frame, by interpolating each method's energies.", "values": [{"energy_eV": 1, "distance_Å": {"r²SCAN": 1.695, "LDA": 1.639, "PBE0": 1.696, "ωB97M-V": 1.703, "Hartree–Fock": 1.834, "MP2": 1.693, "CCSD(T)": 1.716, "ZBL": 2.605, "Kr–C": 2.347, "Molière": 2.367}, "formulas'_errors_in_%_of_r²SCAN's_distance": {"ZBL": 53.6, "Kr–C": 38.4, "Molière": 39.6}, "of_the_methods_but_Hartree–Fock": {"spread_in_%_of_r²SCAN's_distance": 4.5, "against_ZBL": "all stop the atoms closer together"}}, {"energy_eV": 3, "distance_Å": {"r²SCAN": 1.632, "LDA": 1.584, "PBE0": 1.632, "ωB97M-V": 1.638, "Hartree–Fock": 1.749, "MP2": 1.63, "CCSD(T)": 1.648, "ZBL": 2.161, "Kr–C": 2.018, "Molière": 2.058}, "formulas'_errors_in_%_of_r²SCAN's_distance": {"ZBL": 32.4, "Kr–C": 23.7, "Molière": 26.1}, "of_the_methods_but_Hartree–Fock": {"spread_in_%_of_r²SCAN's_distance": 3.9, "against_ZBL": "all stop the atoms closer together"}}, {"energy_eV": 10, "distance_Å": {"r²SCAN": 1.486, "LDA": 1.454, "PBE0": 1.486, "ωB97M-V": 1.494, "Hartree–Fock": 1.558, "MP2": 1.485, "CCSD(T)": 1.5, "ZBL": 1.726, "Kr–C": 1.667, "Molière": 1.727}, "formulas'_errors_in_%_of_r²SCAN's_distance": {"ZBL": 16.2, "Kr–C": 12.2, "Molière": 16.2}, "of_the_methods_but_Hartree–Fock": {"spread_in_%_of_r²SCAN's_distance": 3.1, "against_ZBL": "all stop the atoms closer together"}}, {"energy_eV": 30, "distance_Å": {"r²SCAN": 1.28, "LDA": 1.258, "PBE0": 1.278, "ωB97M-V": 1.28, "Hartree–Fock": 1.316, "MP2": 1.273, "CCSD(T)": 1.282, "ZBL": 1.379, "Kr–C": 1.36, "Molière": 1.433}, "formulas'_errors_in_%_of_r²SCAN's_distance": {"ZBL": 7.7, "Kr–C": 6.3, "Molière": 12.0}, "of_the_methods_but_Hartree–Fock": {"spread_in_%_of_r²SCAN's_distance": 1.9, "against_ZBL": "all stop the atoms closer together"}}, {"energy_eV": 100, "distance_Å": {"r²SCAN": 1.019, "LDA": 1.012, "PBE0": 1.019, "ωB97M-V": 1.02, "Hartree–Fock": 1.033, "MP2": 1.019, "CCSD(T)": 1.022, "ZBL": 1.048, "Kr–C": 1.045, "Molière": 1.124}, "formulas'_errors_in_%_of_r²SCAN's_distance": {"ZBL": 2.9, "Kr–C": 2.5, "Molière": 10.3}, "of_the_methods_but_Hartree–Fock": {"spread_in_%_of_r²SCAN's_distance": 1.0, "against_ZBL": "all stop the atoms closer together"}}, {"energy_eV": 300, "distance_Å": {"r²SCAN": 0.794, "LDA": 0.791, "PBE0": 0.794, "ωB97M-V": 0.794, "Hartree–Fock": 0.798, "MP2": 0.795, "CCSD(T)": 0.795, "ZBL": 0.787, "Kr–C": 0.787, "Molière": 0.857}, "formulas'_errors_in_%_of_r²SCAN's_distance": {"ZBL": -0.8, "Kr–C": -0.8, "Molière": 8.0}, "of_the_methods_but_Hartree–Fock": {"spread_in_%_of_r²SCAN's_distance": 0.6, "against_ZBL": "all stop the atoms farther apart"}}, {"energy_eV": 1000, "distance_Å": {"r²SCAN": 0.55, "LDA": 0.549, "PBE0": 0.55, "ωB97M-V": 0.55, "Hartree–Fock": 0.552, "MP2": 0.551, "CCSD(T)": 0.551, "ZBL": 0.547, "Kr–C": 0.549, "Molière": 0.591}, "formulas'_errors_in_%_of_r²SCAN's_distance": {"ZBL": -0.6, "Kr–C": -0.3, "Molière": 7.4}, "of_the_methods_but_Hartree–Fock": {"spread_in_%_of_r²SCAN's_distance": 0.3, "against_ZBL": "all stop the atoms farther apart"}}, {"energy_eV": 3000, "distance_Å": {"r²SCAN": 0.3767, "LDA": 0.3761, "PBE0": 0.3766, "ωB97M-V": 0.3768, "Hartree–Fock": 0.3772, "MP2": 0.377, "CCSD(T)": 0.377, "ZBL": 0.3715, "Kr–C": 0.3726, "Molière": 0.3861}, "formulas'_errors_in_%_of_r²SCAN's_distance": {"ZBL": -1.4, "Kr–C": -1.1, "Molière": 2.5}, "of_the_methods_but_Hartree–Fock": {"spread_in_%_of_r²SCAN's_distance": 0.2, "against_ZBL": "all stop the atoms farther apart"}}]}, "momentum_transfer_cross_section": {"about": "The classical scattering integral of 1 − cos θ over the impact area, at that energy in the centre-of-mass frame, by our own quadrature. A calculated curve counts only where it's positive, so the pair's attraction is left out. The nuclear stopping is the energy that the moving atom loses to one at rest, integrated over the impact area, and so is that area times half its loss in a head-on collision. It's for the elements' mean masses, and leaves out electronic stopping.", "values": [{"energy_eV": 100, "area_Å²": {"r²SCAN": 3.82, "LDA": 3.74, "PBE0": 3.81, "ωB97M-V": 3.82, "Hartree–Fock": 3.94, "MP2": 3.8, "CCSD(T)": 3.83, "ZBL": 4.09, "Kr–C": 4.05, "Molière": 4.62}, "formulas'_errors_in_%_of_r²SCAN's_area": {"ZBL": 7.0, "Kr–C": 6.1, "Molière": 21.0}, "nuclear_stopping": {"Cl on Tc": {"energy_in_the_laboratory_eV": 136, "eV_Å²": {"r²SCAN": 203.0, "ZBL": 217.0}}, "Tc on Cl": {"energy_in_the_laboratory_eV": 376, "eV_Å²": {"r²SCAN": 561.0, "ZBL": 600.0}}}}, {"energy_eV": 300, "area_Å²": {"r²SCAN": 2.37, "LDA": 2.35, "PBE0": 2.37, "ωB97M-V": 2.38, "Hartree–Fock": 2.41, "MP2": 2.37, "CCSD(T)": 2.38, "ZBL": 2.38, "Kr–C": 2.38, "Molière": 2.8}, "formulas'_errors_in_%_of_r²SCAN's_area": {"ZBL": 0.2, "Kr–C": 0.2, "Molière": 18.0}, "nuclear_stopping": {"Cl on Tc": {"energy_in_the_laboratory_eV": 409, "eV_Å²": {"r²SCAN": 379.0, "ZBL": 379.0}}, "Tc on Cl": {"energy_in_the_laboratory_eV": 1129, "eV_Å²": {"r²SCAN": 1050.0, "ZBL": 1050.0}}}}, {"energy_eV": 1000, "area_Å²": {"r²SCAN": 1.23, "LDA": 1.22, "PBE0": 1.23, "ωB97M-V": 1.23, "Hartree–Fock": 1.23, "MP2": 1.23, "CCSD(T)": 1.23, "ZBL": 1.2, "Kr–C": 1.2, "Molière": 1.42}, "formulas'_errors_in_%_of_r²SCAN's_area": {"ZBL": -2.4, "Kr–C": -2.0, "Molière": 15.8}, "nuclear_stopping": {"Cl on Tc": {"energy_in_the_laboratory_eV": 1362, "eV_Å²": {"r²SCAN": 653.0, "ZBL": 638.0}}, "Tc on Cl": {"energy_in_the_laboratory_eV": 3762, "eV_Å²": {"r²SCAN": 1800.0, "ZBL": 1760.0}}}}, {"energy_eV": 3000, "area_Å²": {"r²SCAN": 0.594, "LDA": 0.592, "PBE0": 0.594, "ωB97M-V": 0.594, "Hartree–Fock": 0.595, "MP2": 0.595, "CCSD(T)": 0.595, "ZBL": 0.581, "Kr–C": 0.586, "Molière": 0.657}, "formulas'_errors_in_%_of_r²SCAN's_area": {"ZBL": -2.1, "Kr–C": -1.4, "Molière": 10.6}, "nuclear_stopping": {"Cl on Tc": {"energy_in_the_laboratory_eV": 4086, "eV_Å²": {"r²SCAN": 947.0, "ZBL": 927.0}}, "Tc on Cl": {"energy_in_the_laboratory_eV": 11286, "eV_Å²": {"r²SCAN": 2620.0, "ZBL": 2560.0}}}}]}, "electronic_states": {"about": "In r²SCAN. The screening is the energy as a share of the bare nuclei's repulsion. The spin is the excess of electrons with one spin over those with the other, or 2S. Where S² is well over S(S + 1), the determinant mixes several spin states, and its spin needn't be the true ground state's. Other methods' spins are given where their lowest configuration's differs. A dipole is positive if the second atom's end is. The next configuration's energy is over the lowest's, and is given only where one that was run lies within 1 eV. It has to differ in its numbers of σ, π, δ or φ electrons, or of doubly filled orbitals.", "values": [{"distance_Å": 0.25, "screening": 0.188, "electrons": "24 σ, 26 π, 10 δ", "spin": 4, "S²": 6.08, "highest_filled_level_eV": -4.84, "dipole_D": -0.97, "next_configuration_eV": 0.89, "starts_tried": 24}, {"distance_Å": 0.3, "screening": 0.149, "electrons": "25 σ, 26 π, 9 δ", "spin": 4, "S²": 6.01, "highest_filled_level_eV": -5.06, "dipole_D": -1.23, "next_configuration_eV": 0.77, "starts_tried": 21}, {"distance_Å": 0.35, "screening": 0.121, "electrons": "26 σ, 26 π, 8 δ", "spin": 2, "S²": 2.04, "highest_filled_level_eV": -5.21, "dipole_D": -1.91, "next_configuration_eV": 0.61, "starts_tried": 17}, {"distance_Å": 0.4, "screening": 0.0967, "electrons": "26 σ, 26 π, 8 δ", "spin": 2, "S²": 2.03, "highest_filled_level_eV": -5.24, "dipole_D": -1.59, "starts_tried": 14}, {"distance_Å": 0.45, "screening": 0.0776, "electrons": "26 σ, 26 π, 8 δ", "spin": 2, "S²": 2.01, "highest_filled_level_eV": -5.04, "dipole_D": -1.51, "next_configuration_eV": 0.91, "starts_tried": 15}, {"distance_Å": 0.5, "screening": 0.0633, "electrons": "26 σ, 26 π, 8 δ", "spin": 2, "S²": 2.02, "highest_filled_level_eV": -4.7, "dipole_D": -1.66, "next_configuration_eV": 0.01, "starts_tried": 14}, {"distance_Å": 0.6, "screening": 0.0438, "electrons": "24 σ, 28 π, 8 δ", "spin": 0, "S²": 0.0, "highest_filled_level_eV": -5.04, "dipole_D": 3.49, "spin_in_other_methods": {"Hartree–Fock": 2}, "next_configuration_eV": 0.35, "starts_tried": 9}, {"distance_Å": 0.7, "screening": 0.0312, "electrons": "24 σ, 28 π, 8 δ", "spin": 0, "S²": 0.0, "highest_filled_level_eV": -4.96, "dipole_D": 4.52, "spin_in_other_methods": {"Hartree–Fock": 2}, "next_configuration_eV": 0.51, "starts_tried": 8}, {"distance_Å": 0.8, "screening": 0.0221, "electrons": "25 σ, 27 π, 8 δ", "spin": 2, "S²": 2.01, "highest_filled_level_eV": -4.53, "dipole_D": 2.96, "next_configuration_eV": 0.23, "starts_tried": 14}, {"distance_Å": 0.9, "screening": 0.0152, "electrons": "26 σ, 26 π, 8 δ", "spin": 2, "S²": 2.02, "highest_filled_level_eV": -4.8, "dipole_D": 2.52, "starts_tried": 15}, {"distance_Å": 1.0, "screening": 0.0104, "electrons": "26 σ, 26 π, 8 δ", "spin": 2, "S²": 2.01, "highest_filled_level_eV": -4.38, "dipole_D": 1.87, "starts_tried": 22}, {"distance_Å": 1.1, "screening": 0.00721, "electrons": "26 σ, 26 π, 8 δ", "spin": 2, "S²": 2.01, "highest_filled_level_eV": -4.14, "dipole_D": 1.18, "next_configuration_eV": 0.01, "starts_tried": 19}, {"distance_Å": 1.2, "screening": 0.00497, "electrons": "28 σ, 24 π, 8 δ", "spin": 0, "S²": 0.0, "highest_filled_level_eV": -4.39, "dipole_D": -0.37, "spin_in_other_methods": {"Hartree–Fock": 4}, "next_configuration_eV": 0.1, "starts_tried": 23}, {"distance_Å": 1.3, "screening": 0.00336, "electrons": "27 σ, 26 π, 7 δ", "spin": 4, "S²": 6.01, "highest_filled_level_eV": -4.38, "dipole_D": 0.86, "spin_in_other_methods": {"LDA": 0, "PBE0": 0, "ωB97M-V": 0, "MP2": 0, "CCSD(T)": 0}, "next_configuration_eV": 0.01, "starts_tried": 27}, {"distance_Å": 1.4, "screening": 0.00219, "electrons": "27 σ, 26 π, 7 δ", "spin": 4, "S²": 6.01, "highest_filled_level_eV": -4.32, "dipole_D": 0.91, "spin_in_other_methods": {"LDA": 0, "PBE0": 2, "ωB97M-V": 2, "MP2": 0, "CCSD(T)": 0}, "next_configuration_eV": 0.03, "starts_tried": 27}, {"distance_Å": 1.5, "screening": 0.0013, "electrons": "27 σ, 26 π, 7 δ", "spin": 4, "S²": 6.02, "highest_filled_level_eV": -4.33, "dipole_D": 1.06, "spin_in_other_methods": {"LDA": 2, "ωB97M-V": 2, "CCSD(T)": 2}, "next_configuration_eV": 0.28, "starts_tried": 22}, {"distance_Å": 1.6, "screening": 0.000636, "electrons": "28 σ, 26 π, 6 δ", "spin": 4, "S²": 6.02, "highest_filled_level_eV": -4.26, "dipole_D": 1.25, "next_configuration_eV": 0.18, "starts_tried": 23}, {"distance_Å": 1.8, "screening": -0.000203, "electrons": "28 σ, 26 π, 6 δ", "spin": 4, "S²": 6.02, "highest_filled_level_eV": -4.13, "dipole_D": 1.85, "spin_in_other_methods": {"Hartree–Fock": 6}, "next_configuration_eV": 0.22, "starts_tried": 23}, {"distance_Å": 2.0, "screening": -0.000613, "electrons": "28 σ, 26 π, 6 δ", "spin": 4, "S²": 6.02, "highest_filled_level_eV": -4.07, "dipole_D": 2.75, "spin_in_other_methods": {"Hartree–Fock": 6}, "next_configuration_eV": 0.19, "starts_tried": 23}]}, "convergence_with_the_basis": [{"distance_Å": 0.4, "r²SCAN_eV": {"double_zeta": 2561.2, "triple_zeta": 2546.0, "quadruple_zeta": 2543.9}, "triple_over_quadruple_in_%": 0.1}, {"distance_Å": 0.8, "r²SCAN_eV": {"double_zeta": 294.4, "triple_zeta": 291.4, "quadruple_zeta": 290.6}, "triple_over_quadruple_in_%": 0.3}, {"distance_Å": 1.3, "r²SCAN_eV": {"double_zeta": 28.03, "triple_zeta": 27.22, "quadruple_zeta": 27.12}, "triple_over_quadruple_in_%": 0.4}, {"distance_Å": 1.6, "r²SCAN_eV": {"double_zeta": 4.422, "triple_zeta": 4.183, "quadruple_zeta": 4.157}, "triple_over_quadruple_in_%": 0.6}], "against_VASP": {"about": "How close VASP's PAW files can come. These are other runs than those above: r²SCAN without spin and with Fermi smearing of 0.3 eV, for the pair and its atoms, so that both codes treat spin and occupations alike. The values are free energies. VASP had its PBE-made files, a cubic box of 11 Å and the stated cutoff. Its error is against PySCF with all electrons, and includes those of its frozen cores, its overlapping spheres, its cutoff and its box, and that of PySCF's basis. The box's reached 3.5% in tests with Cs, at 3 eV. VASP's error is given as a percentage only where the all-electron repulsion is over 3 eV. A null is a run that didn't converge or finish, as VASP's may not where its spheres overlap far.", "values": [{"distance_Å": 0.9, "all_electrons_eV": 175.7, "VASP_eV": {"Cl and Tc at 400 eV": 101.4, "Cl and Tc_pv at 400 eV": 151.1, "Cl_h and Tc_sv_GW at 900 eV": 155.0}, "error_in_%": {"Cl and Tc at 400 eV": -42.3, "Cl and Tc_pv at 400 eV": -14.0, "Cl_h and Tc_sv_GW at 900 eV": -11.8}}, {"distance_Å": 1.0, "all_electrons_eV": 107.1, "VASP_eV": {"Cl and Tc at 400 eV": 71.43, "Cl and Tc_pv at 400 eV": 99.55, "Cl_h and Tc_sv_GW at 900 eV": 98.58}, "error_in_%": {"Cl and Tc at 400 eV": -33.3, "Cl and Tc_pv at 400 eV": -7.0, "Cl_h and Tc_sv_GW at 900 eV": -7.9}}, {"distance_Å": 1.1, "all_electrons_eV": 66.37, "VASP_eV": {"Cl and Tc at 400 eV": 51.33, "Cl and Tc_pv at 400 eV": 65.96, "Cl_h and Tc_sv_GW at 900 eV": 63.15}, "error_in_%": {"Cl and Tc at 400 eV": -22.7, "Cl and Tc_pv at 400 eV": -0.6, "Cl_h and Tc_sv_GW at 900 eV": -4.8}}, {"distance_Å": 1.2, "all_electrons_eV": 40.76, "VASP_eV": {"Cl and Tc at 400 eV": 36.88, "Cl and Tc_pv at 400 eV": 43.3, "Cl_h and Tc_sv_GW at 900 eV": 39.75}, "error_in_%": {"Cl and Tc at 400 eV": -9.5, "Cl and Tc_pv at 400 eV": 6.2, "Cl_h and Tc_sv_GW at 900 eV": -2.5}}, {"distance_Å": 1.3, "all_electrons_eV": 24.36, "VASP_eV": {"Cl and Tc at 400 eV": 24.71, "Cl and Tc_pv at 400 eV": 26.63, "Cl_h and Tc_sv_GW at 900 eV": 24.05}, "error_in_%": {"Cl and Tc at 400 eV": 1.5, "Cl and Tc_pv at 400 eV": 9.3, "Cl_h and Tc_sv_GW at 900 eV": -1.3}}, {"distance_Å": 1.4, "all_electrons_eV": 13.76, "VASP_eV": {"Cl and Tc at 400 eV": 14.65, "Cl and Tc_pv at 400 eV": 14.76, "Cl_h and Tc_sv_GW at 900 eV": 13.65}, "error_in_%": {"Cl and Tc at 400 eV": 6.5, "Cl and Tc_pv at 400 eV": 7.3, "Cl_h and Tc_sv_GW at 900 eV": -0.8}}, {"distance_Å": 1.5, "all_electrons_eV": 6.824, "VASP_eV": {"Cl and Tc at 400 eV": 7.341, "Cl and Tc_pv at 400 eV": 7.004, "Cl_h and Tc_sv_GW at 900 eV": 6.765}, "error_in_%": {"Cl and Tc at 400 eV": 7.6, "Cl and Tc_pv at 400 eV": 2.6, "Cl_h and Tc_sv_GW at 900 eV": -0.9}}, {"distance_Å": 1.6, "all_electrons_eV": 2.28, "VASP_eV": {"Cl and Tc at 400 eV": 2.492, "Cl and Tc_pv at 400 eV": 2.153, "Cl_h and Tc_sv_GW at 900 eV": 2.239}}, {"distance_Å": 1.8, "all_electrons_eV": -2.514, "VASP_eV": {"Cl and Tc at 400 eV": -2.473, "Cl and Tc_pv at 400 eV": -2.645, "Cl_h and Tc_sv_GW at 900 eV": -2.536}}, {"distance_Å": 2.0, "all_electrons_eV": -4.239, "VASP_eV": {"Cl and Tc at 400 eV": -4.22, "Cl and Tc_pv at 400 eV": -4.292, "Cl_h and Tc_sv_GW at 900 eV": -4.249}}, {"distance_Å": 2.2, "all_electrons_eV": -4.572, "VASP_eV": {"Cl and Tc at 400 eV": -4.561, "Cl and Tc_pv at 400 eV": -4.586, "Cl_h and Tc_sv_GW at 900 eV": -4.573}}]}, "notes_on_the_results": {"doubts": ["r²SCAN's lowest free Tc atom has a hybrid of s and dz², where Hartree–Fock's and CCSD(T)'s is d⁵s². So their curves end in unlike atoms, and r²SCAN's last few eV are less sure, as are the formulas' errors against them.", "At 2 Å a coupled-cluster amplitude is over 0.25, so one determinant describes the pair poorly, and MP2 and CCSD(T) are less sure there."]}, "run_times": ["a free atom's levels in PySCF, in r²SCAN and then Hartree–Fock, to choose its frozen core, 2 runs (1 atoms): 2 to 6 s each on 16 vCPUs (AMD EPYC).", "all-electron runs of a free atom in PySCF: a search of its configurations in r²SCAN, and then LDA, PBE0, ωB97M-V, Hartree–Fock, MP2 and CCSD(T), 2 runs (1 atoms): 6 to 128 s each on 16 vCPUs (AMD EPYC).", "all-electron runs of the pair at each distance in PySCF: a search of its configurations in r²SCAN, and then LDA, PBE0, ωB97M-V, Hartree–Fock, MP2 and CCSD(T) (2 atoms): 2,451 s on 32 vCPUs (AMD EPYC).", "a search of the pair's configurations, in all-electron Hartree–Fock in PySCF (2 atoms): 854 s on 16 vCPUs (AMD EPYC).", "all-electron runs of a free atom in PySCF, from each high-spin filling of its s and d orbitals: r²SCAN, LDA, PBE0, ωB97M-V, Hartree–Fock, MP2 and CCSD(T) (1 atoms): 650 s on 16 vCPUs (Intel Xeon).", "all-electron runs of the pair in PySCF, in each method, from its free atoms' Hartree–Fock orbitals (2 atoms): 679 s on 16 vCPUs (Intel Xeon).", "all-electron r²SCAN single points without spin in PySCF, of the pair and its atoms (2 atoms): 113 s on 16 vCPUs (Intel Xeon)."]}